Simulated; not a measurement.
{"formula": "BaZrN2", "space_group": "I-42d", "property": "effective masses", "method": {"name": "r²SCAN without spin–orbit coupling or phonons, as the bare bands' conductivity masses, averaged over each edge's carriers at 300 K", "program": "The DFT code and BoltzTraP2 26.3.1", "known_error": "In our tests against HSE06 with spin–orbit coupling, r²SCAN's mean masses were 8% off for the electrons of 12 semiconductors and 13% off for the holes of nine, which were mostly too light."}, "notes": ["A carrier's mass is the harmonic mean over directions.", "The distance to the next band is the least at one k-point, among the states within 0.1 eV of the edge.", "Coordinates of k are in the reciprocal axes of the conventional cell.", "The remaining notes are on the crystal's structure and ground state.", "The gap in r²SCAN is typically 20 to 30% too narrow, by our tests."], "caution": "Some of these results are doubtful; see the notes after them.", "values": {"electron_mass_mₑ": 1.3, "electron_masses_by_direction_mₑ": {"in the ab plane": 0.92, "along c": 11}, "electron_density_of_states_mass_mₑ": 4.8, "effective_density_of_conduction_states_at_300_K_per_cm3": 2.6e+20, "conduction_bottom_at": "near k = (0.27, 0, 0.95)", "distance_to_the_next_conduction_band_eV": 0.05, "hole_mass_mₑ": 0.99, "hole_masses_by_direction_mₑ": {"in the ab plane": 0.81, "along c": 1.8}, "hole_density_of_states_mass_mₑ": 1.6, "effective_density_of_valence_states_at_300_K_per_cm3": 5e+19, "valence_top_at": "Γ", "distance_to_the_next_valence_band_eV": 0.0}, "structure": {"cell": {"a": 6.004, "c": 8.625}, "sites": [["Ba", "4a", 0, 0, 0], ["Zr", "4b", 0, 0, 0.5], ["N", "8d", 0.3416, 0.25, 0.125]], "relaxed_in": "r²SCAN", "starting_structure": "a calculated one from the Alexandria database"}, "ground_state": {"method": "r²SCAN", "program": "dft", "energy_above_hull_meV_per_atom": 83, "magnetic_order": "none"}, "notes_on_the_results": {"notes": ["Two bands meet at the valence top, to within 5 meV.", "HSE06 puts the conduction bottom at Γ, so the electrons' masses may differ from these.", "The remaining notes are on the crystal's structure and ground state.", "The crystal lies 83 meV per atom above another structure of this formula, one from the Materials Project in space group P4/nmm."]}, "run_times": {"this_property": ["r²SCAN single point with band energies, 3 runs (8 atoms, 75 k-points): from 6 s (bands at 1 k-point) to 29 s (bands at 93 k-points) on 4 vCPUs (Intel Xeon), summing to 43 s.", "r²SCAN single point with band energies, 4 runs (8 atoms, 75 k-points): from 11 s (bands at 320 k-points) to 17 s (bands at 201 k-points) on 16 vCPUs, summing to 56 s.", "BoltzTraP2, band interpolation and Boltzmann transport (8 atoms, 6 bands, 551 irreducible k-points): 18 s on 4 vCPUs (Intel Xeon).", "Together these used 19 vCPU-minutes."]}}